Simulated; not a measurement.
{"step": "Al(CH3)2ClI* → Al(CH3)2Cl* + I*", "face": "Al₃Ti(110)", "about": "Part of a network of reactions for the thermal atomic layer deposition of Al3Ti on itself. The slab was cut from the crystal at rev-vdW-DF2's lattice (a = 3.833, c = 8.610 Å), and is 8.1 Å thick, with its lowest 57% of atoms held and Al outermost. In rev-vdW-DF2 it had the lowest surface energy of 23 endings of 9 low-index faces that aren't polar, each in its smallest cell, at chemical potentials midway between those of the film's equilibria with its two neighbouring solids. In rev-vdW-DF2's tests of this slab with Cl, CO and an adatom, a finer k-mesh than the energies' moved an energy of adsorption by up to 0.03 eV (1.9%), a wider cell (where the site was the same) by 0.007 eV (0.5%), and more held layers by 0.07 eV (4.5%), where the percentages are of those energies' mean size.", "method": "Plane-wave PAW DFT in our DFT code. rev-vdW-DF2 made the structures and vibrations, from starts that learned potentials proposed, and r²SCAN+rVV10, optB88-vdW and RPBE are single points on those structures. optB88-vdW is close kin to rev-vdW-DF2, so their agreement shows little, and RPBE has no dispersion, so it binds large fragments too weakly. A star marks what is adsorbed. Each fragment is alone in its cell on a clean face, where a film that grows is crowded and rough. Energies are electronic, with no zero-point energy unless they say so. The slab is Al66Ti18, with its lowest 48 atoms held, in a cell of 1.40 nm² by 27.5 Å, with a dipole correction. Its k-mesh is 2×2 shifted for structures and 3×3 shifted for energies, which are extrapolated from a Gaussian smearing of 0.2 eV. Each energy had a search for lower electronic states. rev-vdW-DF2's also tested for a magnet, and the other methods have spin only where it found one. Wavenumbers are with the slab held still, so by the reduced mass the stretch of a bond to one of its atoms is too low, by up to about half where that atom is much the lighter. Reactants and products are each at their lowest found, and apart, from runs that aren't among those timed here. For a metal complex that any cycle doses, a whole silane, H2, O2, O3 and N2O, that is only among the forms in which it lands from the gas. Atoms count as bonded within 1.22 times the sum of their covalent radii plus 0.1 Å, and hollows of different stacking aren't told apart.", "search": "The learned potential PET-MAD began 18 scans and 40 guesses with the bonds half made, and refined the lowest, which it also tried at 24 other places. Another learned potential climbed from 32 copies of the lowest tops. DFT tried 2 of the lowest paths, and a lower one may exist. Moves between sites and conformers are taken to be faster than the step. One calculator jumped between all these structures, which is the likely cause of any warning on its trajectory's energy.", "known_errors": ["Against 15 barriers of small molecules on Ru, Rh, Ir and NiAl, derived from measurements (three are those of functionals that match molecular beams, one of them RPBE), the mean absolute error was 0.41 eV (46% of the mean size) in rev-vdW-DF2, 0.50 (55%) in r²SCAN+rVV10, 0.35 (39%) in optB88-vdW and 0.16 (18%) in RPBE. On average rev-vdW-DF2 put the 7 from the gas 0.56 eV (77%) too low, the 5 splittings on the surface 0.29 eV (31%) too low and the 3 recombinations 0.28 eV (22%) too high. In rev-vdW-DF2, 29 differences between them of over 0.2 eV (0.87 on average) were 58% off, and 86% had the right sign. So rev-vdW-DF2 missed our pass mark (0.2 eV and 25%, with differences under 50% off and 85% right in sign). RPBE met it. Trends between faces are barely tested. No measured case had a halogen, a precursor or a large ligand, or was on Mo or a silicide.", "In all 26 whole reactions that were checked against tabulated enthalpies (of metal halides, carbonyls and RuO₄), all four methods put the way from the gaseous precursor to the film too far uphill, by a mean 1.6 to 1.9 eV a molecule (47% to 57% of the mean size). Their spread doesn't show this error, and how it's shared among the steps is unknown.", "A random 162 steps were searched again on PET-MAD alone, about three times as hard and from another seed. In rev-vdW-DF2 its top was over 0.1 eV lower (about 14% of a typical barrier) in 24, and that much higher in 11. Only 10 of the lower ones were converged saddles that lead to the products, and those were at most 0.5 eV lower.", "As a test of the program alone, VASP made r²SCAN+rVV10 single points on the same structures for 1099 steps of smaller fragments without spin. Its barriers differed from our DFT code's by a mean 0.004 eV (0.6% of their mean size), and by at most 0.03."], "outcome": "The top is a saddle that was converged on DFT's forces, with a negative curvature along its mode. DFT relaxations from its two sides gave the structures before and after it. Those could stop at 0.05 eV/Å, so either may be a shelf and no true minimum.", "top_above_the_reactants_eV": {"rev-vdW-DF2": 0.48, "r²SCAN+rVV10": 0.52, "optB88-vdW": 0.51, "RPBE": 0.59, "range": "0.11 eV, 21% of their mean size (0.04 eV without RPBE)"}, "reaction_energy_eV": {"rev-vdW-DF2": -0.03, "r²SCAN+rVV10": -0.05, "optB88-vdW": 0.09, "RPBE": 0.17, "range": "0.22 eV, of values near zero (0.14 eV without RPBE)", "signs": "differ"}, "rates": {"about": "By transition-state theory, at kT/h over the highest in free energy of the top and the two sides, with no tunnelling, diffusion or count of equivalent paths. Where two fragments meet, a constant is per site, and is to be multiplied by both coverages. The adsorbate's atoms vibrate harmonically on a rigid slab, with imaginary modes and those under 50 cm⁻¹ raised to that, which understates the entropy of what is loosely bound.", "°C": [200, 300, 400], "forward": {"rev-vdW-DF2_zero_point_change_to_the_top_eV": -0.01, "rev-vdW-DF2_prefactor_over_the_top_at_300_°C_per_s": "6.0e+12", "log10_rate_constant_per_s": {"rev-vdW-DF2": [7.7, 8.6, 9.2], "r²SCAN+rVV10": [7.3, 8.3, 9.0], "optB88-vdW": [7.4, 8.3, 9.0], "RPBE": [6.6, 7.7, 8.5], "range": [1.1, 0.9, 0.7], "range_without_RPBE": [0.4, 0.3, 0.2]}}, "backward": {"rev-vdW-DF2_zero_point_change_to_the_top_eV": 0.02, "rev-vdW-DF2_prefactor_over_the_top_at_300_°C_per_s": "4.1e+12", "log10_rate_constant_per_s": {"rev-vdW-DF2": [6.9, 7.9, 8.6], "r²SCAN+rVV10": [6.3, 7.4, 8.2], "optB88-vdW": [7.9, 8.7, 9.3], "RPBE": [8.0, 8.8, 9.3], "range": [1.7, 1.4, 1.1], "range_without_RPBE": [1.6, 1.3, 1.1]}}}, "in_rev-vdW-DF2": {"apart": {"Al(CH3)2ClI*": "Cl to 1 Al; I to 1 Al", "Al(CH3)2Cl*": "Al to 4 Al and 1 Ti; Cl to 2 Al", "I*": "I to 2 Al"}, "along_the_path": {"before": {"eV_against_the_top_on_the_structures_mesh": -0.4, "parting_Al1–I11_Å": 2.73, "bonded": "Cl to 1 Al; I to 1 Al"}, "top": {"eV_against_the_top_on_the_structures_mesh": 0.0, "parting_Al1–I11_Å": 3.38, "bonded": "Cl to 1 Al; I to 2 Al"}, "after": {"eV_against_the_top_on_the_structures_mesh": -0.59, "parting_Al1–I11_Å": 4.23, "bonded": "Al to 4 Al and 1 Ti; Cl to 1 Al; I to 2 Al"}}, "at_the_top": {"bonds_to_the_slab_Å": {"Cl10–Al(s)": [2.52], "I11–Al(s)": [2.82, 2.88]}, "own_bonds_Å": {"Al1–C2": 1.95, "Al1–C6": 1.95, "Al1–Cl10": 2.26}, "bader_charge_e": -0.85, "bader_charges_e": {"Al1": 2.18, "C2": -0.74, "C6": -0.74, "Cl10": -0.9, "I11": -0.7}, "work_function_eV": {"clean": 4.3, "with_it": 4.2}, "largest_move_of_a_slab_atom_Å": 0.11, "wavenumbers_cm-1": "49i 20 26 34 42 50 87 100 110 126 130 149 172 190 336 536 590 661 683 707 708 1177 1181 1387 1390 1394 1400 2922 2928 2987 3001 3018 3022", "structure_Å": "Al1 0.00 0.00 3.19; C2 -1.72 0.82 3.60; H3 -2.36 0.09 4.13; H4 -1.63 1.73 4.22; H5 -2.25 1.11 2.68; C6 1.82 -0.05 3.89; H7 2.56 0.04 3.07; H8 2.01 -1.01 4.39; H9 2.01 0.77 4.59; Cl10 -0.52 -2.10 2.53; I11 0.81 3.21 2.51; Al(s) -0.61 -1.48 0.09; Al(s) 2.14 2.90 0.04; Al(s) -0.64 2.90 0.04"}}, "run_times": ["a search for a fragment's poses with the learned potential PET-MAD (95 atoms): 676 s on 16 vCPUs (Intel Xeon).", "a search for a step's saddles with the learned potential PET-MAD (95 atoms): 1,172 s on 16 vCPUs (AMD EPYC).", "rev-vdW-DF2 search for a saddle and its ends in our DFT code, with the learned potential PET-MAD choosing the steps, 2 runs (95 atoms): 702 to 1,126 s each on 16 vCPUs (Intel Xeon).", "rev-vdW-DF2 relaxation of a slab in our DFT code (84 atoms): 22 s on 16 vCPUs (AMD EPYC).", "rev-vdW-DF2 single point on a slab in our DFT code, with a search for lower electronic states, 3 runs (84 to 95 atoms): 15 to 244 s each on 16 vCPUs (AMD EPYC).", "r²SCAN+rVV10 single point on a slab in our DFT code, with a search for lower electronic states, 2 runs (84 to 95 atoms): 85 to 130 s each on 16 vCPUs (AMD EPYC).", "optB88-vdW single point on a slab in our DFT code, with a search for lower electronic states, 2 runs (84 to 95 atoms): 29 to 49 s each on 16 vCPUs (AMD EPYC).", "RPBE single point on a slab in our DFT code, with a search for lower electronic states, 2 runs (84 to 95 atoms): 21 to 68 s each on 16 vCPUs (AMD EPYC, Intel Xeon).", "searches for saddles and their ends with a learned potential, and not DFT (95 atoms): 33 s on one shared H100.", "rev-vdW-DF2 force constants of an adsorbate by finite differences in our DFT code, 2 runs (95 atoms): 404 to 543 s each on 16 vCPUs (AMD EPYC)."]}